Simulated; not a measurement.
{"formula": "PtAlTaO6", "space_group": "P4_2nm", "property": "band gap", "method": {"name": "HSE06, without phonons or spin–orbit coupling, but for the values that name the coupling", "program": "dft", "known_error": "We have no test on such crystals, and in our tests on nine compounds of Pd, Pt or Ir without moments, none an oxide, fluoride or chloride, HSE06 missed the measured gap by 0.3 eV on average, either way."}, "notes": ["If this gap lies between the filled and the empty d levels of Pt, excitations within that shell can absorb light far below it.", "HSE06's band edges were sought on its k-mesh, at points where the ground state's bands lie at or near their edges, and where its own levels pointed to a narrower gap. So a place that symmetry doesn't fix is usually taken from those bands, and is only rough.", "The change that spin–orbit coupling makes to the gap is from HSE06 made self-consistent with it.", "Coordinates of k are in the reciprocal axes of the conventional cell."], "structure": {"cell": {"a": 4.58, "c": 9.005}, "sites": [["Pt", "2a", 0, 0, 0], ["Al", "2a", 0, 0, 0.334], ["Ta", "2a", 0, 0, 0.6698], ["O", "4c", 0.1902, 0.1902, 0.4968], ["O", "4c", 0.1906, 0.1906, 0.1745], ["O", "4c", 0.2064, 0.2064, 0.8287]], "relaxed_in": "r²SCAN", "starting_structure": "a calculated one from the Alexandria database"}, "values": {"band_gap_eV": 2.75, "gap_type": "indirect", "valence_top_at": "near k = (0.5, 0.5, 0.11)", "conduction_bottom_at": "Γ", "least_direct_gap_eV": 2.98, "least_direct_gap_at": "A", "band_gap_with_spin_orbit_eV": 2.83, "least_direct_gap_with_spin_orbit_eV": 3.05}, "ground_state": {"method": "r²SCAN", "program": "dft", "energy_above_hull_meV_per_atom": 28, "band_gap_eV": 1.48, "band_gap_with_spin_orbit_eV": 1.54, "magnetic_order": "none"}, "run_times": {"this_property": ["HSE06 single point with band energies, 2 runs (18 atoms): 13 s (18 k-points, bands at 1 k-point) and 32 s (72 k-points, bands at 3 k-points) on 16 vCPUs (AMD EPYC).", "HSE06+SOC single point with band energies (18 atoms, 18 k-points, bands at 1 k-point): 90 s on 16 vCPUs (AMD EPYC).", "Together these used 36 vCPU-minutes."]}}